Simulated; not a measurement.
{"step": "CH3CH2CH2CH* → CH3CH2CH2C* + H*", "face": "hexagonal MoSi₂(10-11)", "about": "Part of a network of reactions for the thermal atomic layer deposition of MoSi2 on itself. The slab was cut from the crystal at rev-vdW-DF2's lattice (a = 4.612, c = 6.600 Å), and is 6.8 Å thick, with its lowest 45% of atoms held and Si outermost. In rev-vdW-DF2 it had the lowest surface energy, by only 0.7%, of 24 endings of 6 low-index faces that aren't polar, each in its smallest cell, at chemical potentials midway between those of the film's equilibria with its two neighbouring solids. In rev-vdW-DF2's tests of this slab with Cl, CO and an adatom, a finer k-mesh than the energies' moved an energy of adsorption by up to 0.02 eV (1.5%), a wider cell (where the site was the same) by 0.02 eV (1.3%), and more held layers by 0.03 eV (2.0%), where the percentages are of those energies' mean size. The solid MoSi2 of a cycle's reactions is the usual form, against which this one's static energy is +0.028 eV an atom in rev-vdW-DF2. The film is taken to be this form of the crystal, though it may grow in another, or be amorphous.", "method": "Plane-wave PAW DFT in our DFT code. rev-vdW-DF2 made the structures and vibrations, from starts that learned potentials proposed, and r²SCAN+rVV10, optB88-vdW and RPBE are single points on those structures. optB88-vdW is close kin to rev-vdW-DF2, so their agreement shows little, and RPBE has no dispersion, so it binds large fragments too weakly. A star marks what is adsorbed. Each fragment is alone in its cell on a clean face, where a film that grows is crowded and rough. Energies are electronic, with no zero-point energy unless they say so. The slab is Mo18Si42, with its lowest 27 atoms held, in a cell of 1.07 nm² by 25 Å, with a dipole correction. Its k-mesh is 2×2 shifted for structures and 3×3 for energies, which are extrapolated from a Gaussian smearing of 0.2 eV. Each energy had a search for lower electronic states. rev-vdW-DF2's also tested for a magnet, and the other methods have spin only where it found one. Wavenumbers are with the slab held still, so by the reduced mass the stretch of a bond to one of its atoms is too low, by up to about half where that atom is much the lighter. Reactants and products are each at their lowest found, and apart, from runs that aren't among those timed here. Atoms count as bonded within 1.22 times the sum of their covalent radii plus 0.1 Å, and hollows of different stacking aren't told apart.", "search": "The learned potential PET-MAD began 18 scans and 40 guesses with the bonds half made, and refined the lowest, which it also tried at 24 other places. Another learned potential climbed from 32 copies of the lowest tops. DFT tried 2 of the lowest paths, and a lower one may exist. Moves between sites and conformers are taken to be faster than the step. One calculator jumped between all these structures, which is the likely cause of any warning on its trajectory's energy.", "known_errors": ["Against 15 barriers of small molecules on Ru, Rh, Ir and NiAl, derived from measurements (three are those of functionals that match molecular beams, one of them RPBE), the mean absolute error was 0.41 eV (46% of the mean size) in rev-vdW-DF2, 0.50 (55%) in r²SCAN+rVV10, 0.35 (39%) in optB88-vdW and 0.16 (18%) in RPBE. On average rev-vdW-DF2 put the 7 from the gas 0.56 eV (77%) too low, the 5 splittings on the surface 0.29 eV (31%) too low and the 3 recombinations 0.28 eV (22%) too high. In rev-vdW-DF2, 29 differences between them of over 0.2 eV (0.87 on average) were 58% off, and 86% had the right sign. So rev-vdW-DF2 missed our pass mark (0.2 eV and 25%, with differences under 50% off and 85% right in sign). RPBE met it. Trends between faces are barely tested. No measured case had a halogen, a precursor or a large ligand, or was on Mo or a silicide.", "A random 162 steps were searched again on PET-MAD alone, about three times as hard and from another seed. In rev-vdW-DF2 its top was over 0.1 eV lower (about 14% of a typical barrier) in 24, and that much higher in 11. Only 10 of the lower ones were converged saddles that lead to the products, and those were at most 0.5 eV lower.", "As a test of the program alone, VASP made r²SCAN+rVV10 single points on the same structures for 1099 steps of smaller fragments without spin. Its barriers differed from our DFT code's by a mean 0.004 eV (0.6% of their mean size), and by at most 0.03."], "outcome": "The top is a saddle that was converged on DFT's forces, with a negative curvature along its mode. DFT relaxations from its two sides gave the structures before and after it. Those could stop at 0.05 eV/Å, so either may be a shelf and no true minimum.", "top_above_the_reactants_eV": {"rev-vdW-DF2": 0.78, "r²SCAN+rVV10": 0.9, "optB88-vdW": 0.82, "RPBE": 1.07, "range": "0.29 eV, 32% of their mean size (0.12 eV without RPBE)"}, "reaction_energy_eV": {"rev-vdW-DF2": 0.18, "r²SCAN+rVV10": 0.22, "optB88-vdW": 0.16, "RPBE": 0.49, "range": "0.33 eV, 126% of their mean size (0.06 eV without RPBE)", "signs": "agree"}, "rates": {"about": "By transition-state theory, at kT/h over the highest in free energy of the top and the two sides, with no tunnelling, diffusion or count of equivalent paths. Where two fragments meet, a constant is per site, and is to be multiplied by both coverages. The adsorbate's atoms vibrate harmonically on a rigid slab, with imaginary modes and those under 50 cm⁻¹ raised to that, which understates the entropy of what is loosely bound.", "°C": [200, 300, 400], "forward": {"rev-vdW-DF2_zero_point_change_to_the_top_eV": -0.16, "rev-vdW-DF2_prefactor_over_the_top_at_300_°C_per_s": "4.4e+12", "log10_rate_constant_per_s": {"rev-vdW-DF2": [5.9, 7.2, 8.0], "r²SCAN+rVV10": [4.7, 6.1, 7.1], "optB88-vdW": [5.6, 6.8, 7.8], "RPBE": [2.9, 4.6, 5.9], "range": [3.0, 2.6, 2.1], "range_without_RPBE": [1.2, 1.1, 0.9]}}, "backward": {"rev-vdW-DF2_zero_point_change_to_the_top_eV": -0.04, "rev-vdW-DF2_prefactor_over_the_top_at_300_°C_per_s": "8.6e+12", "log10_rate_constant_per_s": {"rev-vdW-DF2": [6.9, 8.0, 8.8], "r²SCAN+rVV10": [6.1, 7.3, 8.2], "optB88-vdW": [6.2, 7.5, 8.3], "RPBE": [7.1, 8.1, 8.9], "range": [1.0, 0.8, 0.7], "range_without_RPBE": [0.8, 0.7, 0.6]}}}, "in_rev-vdW-DF2": {"apart": {"CH3CH2CH2CH*": "C to 2 Si", "CH3CH2CH2C*": "C to 1 Mo and 2 Si", "H*": "H to 1 Mo and 1 Si"}, "along_the_path": {"before": {"eV_against_the_top_on_the_structures_mesh": -0.31, "parting_C1–H2_Å": 1.17, "bonded": "C to 1 Mo and 2 Si; H to 1 Mo"}, "top": {"eV_against_the_top_on_the_structures_mesh": 0.0, "parting_C1–H2_Å": 1.59, "bonded": "C to 1 Mo and 2 Si; H to 1 Mo"}, "after": {"eV_against_the_top_on_the_structures_mesh": -0.61, "parting_C1–H2_Å": 2.51, "bonded": "C to 1 Mo and 2 Si; H to 1 Mo and 1 Si"}}, "at_the_top": {"bonds_to_the_slab_Å": {"C1–Si(s)": [1.93, 1.94], "C1–Mo(s)": [2.28], "H2–Mo(s)": [1.79]}, "own_bonds_Å": {"C1–C3": 1.53, "C3–C6": 1.53, "C6–C9": 1.53}, "bader_charge_e": -1.45, "bader_charges_e": {"C1": -1.43, "C3": 0.07, "C6": 0.06, "C9": 0.02}, "work_function_eV": {"clean": 5.07, "with_it": 4.61}, "d_band_centre_of_the_bonded_atoms_when_clean_eV": -0.1, "largest_move_of_a_slab_atom_Å": 0.2, "wavenumbers_cm-1": "994i 50 80 109 154 208 268 358 389 471 539 589 754 846 867 976 1055 1069 1078 1214 1251 1301 1329 1363 1414 1424 1442 1450 1728 2887 2906 2924 2931 2950 2991 3001", "structure_Å": "C1 0.00 0.00 0.65; H2 -1.47 -0.60 0.52; C3 -0.07 -0.38 2.14; H4 -0.84 0.24 2.64; H5 -0.42 -1.42 2.21; C6 1.26 -0.26 2.89; H7 1.09 -0.63 3.92; H8 1.99 -0.95 2.43; C9 1.85 1.15 2.95; H10 1.12 1.88 3.34; H11 2.73 1.18 3.60; H12 2.17 1.50 1.96; Mo(s) -1.22 -0.37 -1.24; Si(s) 1.22 -0.94 -0.51; Si(s) 0.04 1.86 0.10"}}, "run_times": ["a search for a fragment's poses with the learned potential PET-MAD (72 atoms): 583 s on 16 vCPUs (Intel Xeon).", "a search for a step's saddles with the learned potential PET-MAD (72 atoms): 402 s on 16 vCPUs (AMD EPYC).", "rev-vdW-DF2 search for a saddle and its ends in our DFT code, with the learned potential PET-MAD choosing the steps (72 atoms): 377 s on 16 vCPUs (AMD EPYC).", "rev-vdW-DF2 relaxation of a slab in our DFT code (60 atoms): 35 s on 16 vCPUs (Intel Xeon).", "rev-vdW-DF2 single point on a slab in our DFT code, with a search for lower electronic states, 3 runs (60 to 72 atoms): 21 to 170 s each on 16 vCPUs (AMD EPYC, Intel Xeon).", "r²SCAN+rVV10 single point on a slab in our DFT code, with a search for lower electronic states, 2 runs (60 to 72 atoms): 82 to 94 s each on 16 vCPUs (AMD EPYC, Intel Xeon).", "optB88-vdW single point on a slab in our DFT code, with a search for lower electronic states, 2 runs (60 to 72 atoms): 38 s each on 16 vCPUs (AMD EPYC, Intel Xeon).", "RPBE single point on a slab in our DFT code, with a search for lower electronic states, 2 runs (60 to 72 atoms): 20 to 33 s each on 16 vCPUs (AMD EPYC, Intel Xeon).", "searches for saddles and their ends with a learned potential, and not DFT (72 atoms): 16 s on one shared H100.", "rev-vdW-DF2 force constants of an adsorbate by finite differences in our DFT code, 2 runs (72 atoms): 320 to 427 s each on 16 vCPUs (AMD EPYC)."]}